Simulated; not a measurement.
{"formula": "C6H5N3O2", "space_group": "P2_12_12_1", "property": "orbital make-up of the electronic states", "method": {"name": "r²SCAN+rVV10, with Löwdin's projections of the states", "program": "our DFT code", "known_error": "In our tests on 61 crystals, our DFT code and VASP agreed within 0.05 eV on a centre and 1 point on a share nine times in ten, but another choice of orbitals often changes a share by 10 to 60% of itself, and typically moves a centre by 0.1 eV, or by 0.3 for an early metal's d and 0.7 for a metal's p."}, "notes": ["Our DFT code projects the states on free atoms' orbitals, made orthogonal by Löwdin's method, and our own script averages over energy, so counts and shares are approximate.", "A shell's centre is the mean energy of the middle 80% of its filled states, over all its element's atoms, and its marks are the means around their 10% and 90% points. Its count includes its share of the bonds, so a formally empty shell has one too.", "Energies are from the valence-band top, and states are counted down to −12 eV. A shell may have gaps between its marks, so its centre is a mean and needn't be a level. Weight in a distant band can pull a mark far out, and the centre too.", "The shares of the highest filled and the lowest empty state are means over any states that are degenerate with them. Those within 0.3 eV can differ, since a flatter band nearby can outweigh that state.", "The rest of the states lies in shells that aren't named, such as most elements' outer s, or in no orbital, as between the atoms.", "The remaining notes are on the crystal's structure and ground state.", "In a crystal of molecules, the gap in r²SCAN+rVV10 was typically 35 to 45% narrower than by G₀W₀ in our tests."], "caution": "Some of these results are doubtful; see the notes after them.", "values": {"filled_shells": {"C 2p": {"electrons_per_atom": 2.7, "centre_eV": -5.74, "lower_mark_eV": -10.2, "upper_mark_eV": -1.0}, "H 1s": {"electrons_per_atom": 0.7, "centre_eV": -7.36, "lower_mark_eV": -11.1, "upper_mark_eV": -5.6}, "O 2p": {"electrons_per_atom": 4.5, "centre_eV": -3.69, "lower_mark_eV": -8.6, "upper_mark_eV": -1.6}, "N 2p": {"electrons_per_atom": 2.5, "centre_eV": -7.65, "lower_mark_eV": -11.6, "upper_mark_eV": -3.0}}, "shares_within_0.3_eV_of_the_valence_band_top_percent": {"C 2p": 74, "O 2p": 20, "N 2p": 4, "the rest": 1}, "shares_within_0.3_eV_of_the_conduction_band_bottom_percent": {"C 2p": 36, "O 2p": 31, "N 2p": 29, "the rest": 3}, "shares_of_the_highest_filled_state_percent": {"C 2p": 74, "O 2p": 21, "N 2p": 4, "the rest": 1}, "shares_of_the_lowest_empty_state_percent": {"C 2p": 40, "O 2p": 30, "N 2p": 27, "the rest": 3}}, "structure": {"cell": {"a": 3.898, "b": 6.847, "c": 22.744}, "sites": [["C", "4a", 0.0556, 0.1421, 0.1792], ["C", "4a", 0.1726, 0.3907, 0.4461], ["C", "4a", 0.176, 0.8368, 0.1502], ["C", "4a", 0.1614, 0.4368, 0.9616], ["C", "4a", 0.2253, 0.9763, 0.1952], ["C", "4a", 0.2089, 0.3025, 0.9165], ["H", "4a", 0.0338, 0.2835, 0.1995], ["H", "4a", 0.0225, 0.4118, 1.0018], ["H", "4a", 0.1501, 0.251, 0.4671], ["H", "4a", 0.1225, 0.0436, 0.7342], ["H", "4a", 0.1142, 0.156, 0.9099], ["O", "4a", -0.0065, 0.9187, 0.819], ["O", "4a", 0.2898, 0.4382, 0.5971], ["N", "4a", -0.0288, 0.9218, 0.1074], ["N", "4a", 0.0984, 0.608, 0.3749], ["N", "4a", 0.2027, 0.3468, 0.6429]], "relaxed_in": "r²SCAN+rVV10", "starting_structure": "a measured one from the Crystallography Open Database"}, "ground_state": {"method": "r²SCAN+rVV10", "program": "our DFT code", "energy_above_hull_meV_per_atom": 511, "magnetic_order": "none"}, "notes_on_the_results": {"notes": ["What a shell has below the lowest energy that is counted, as in the 2s bands of N, O and F, is left out, so its count can be short. That limit may run through a band here, so the marks and centres of C 2p, H 1s and N 2p may depend on it.", "The remaining notes are on the crystal's structure and ground state.", "Its volume ends 5% smaller than in the measured structure from which it began. The calculation leaves out thermal and zero-point expansion."]}, "run_times": {"this_property": ["Our DFT code, r²SCAN+rVV10 single point with density of states (64 atoms, 84 k-points, 336-point k-mesh for the density of states): 2.6 min on 16 vCPUs (AMD EPYC)."]}}